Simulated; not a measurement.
{"formula": "La12Ni6Bi", "space_group": "Im-3", "property": "plasma frequency and Fermi velocity", "method": {"name": "r²SCAN", "program": "The DFT code and BoltzTraP2 26.3.1", "known_error": "In our tests on 28 metals, its plasma frequencies missed the measured ones by 13% in the median and were mostly too high, most of all in the magnets Fe and FeSn, at 1.7 and 2.6 times the measured."}, "notes": ["BoltzTraP2 interpolated the bands from 1256 irreducible k-points. The sums over the Fermi surface are at 300 K, without spin–orbit coupling. The plasma frequency is Drude's, unscreened. All electrons are taken to have one mean free path λ, which isn't calculated. Correlations that make electrons heavier are left out."], "structure": {"cell": {"a": 10.283}, "sites": [["La", "24g", 0, 0.1826, 0.3146], ["Ni", "12e", 0.1238, 0, 0.5], ["Bi", "2a", 0, 0, 0]], "relaxed_in": "r²SCAN", "starting_structure": "a calculated one from the Alexandria database"}, "values": {"plasma_frequency_eV": 1.94, "rms_fermi_velocity_1e5_m_per_s": 1.81, "resistivity_times_mean_free_path_1e-16_ohm_m2": 26.7}, "ground_state": {"method": "r²SCAN", "program": "dft", "energy_above_hull_meV_per_atom": 8, "magnetic_order": "none"}, "notes_on_the_results": {"notes": ["On their own k-mesh, these sums have 1.26 states per eV and atom at the Fermi level."]}, "run_times": {"this_property": ["r²SCAN single point with band energies, 12 runs (19 atoms, 5×5×5 k-mesh): from 9 s (bands at 18 k-points) to 84 s (bands at 628 k-points) on 16 vCPUs (AMD EPYC), summing to 11 min.", "BoltzTraP2, band interpolation and Boltzmann transport, 6 runs (19 atoms, 12 bands): from 3 s (18 irreducible k-points) to 24 s (1,256 irreducible k-points) on 4 vCPUs (AMD EPYC), summing to 44 s.", "Together these used 3.0 vCPU-hours."]}}